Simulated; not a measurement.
{"formula": "La2MgGeO6", "space_group": "R-3", "property": "band gap", "method": {"name": "HSE06, without phonons or spin–orbit coupling, but for the values that name the coupling", "program": "dft"}, "notes": ["Coordinates of k are in the reciprocal axes of the conventional cell."], "structure": {"cell": {"a": 5.521, "c": 13.334}, "sites": [["La", "6c", 0, 0, 0.2506], ["Mg", "3a", 0, 0, 0], ["Ge", "3b", 0, 0, 0.5], ["O", "18f", 0.0148, 0.4495, 0.2477]], "relaxed_in": "r²SCAN", "starting_structure": "a measured one from the Crystallography Open Database"}, "values": {"band_gap_eV": 5.99, "gap_type": "indirect", "valence_top_at": "zone-boundary point k = (0.5, 0, 0.5)", "conduction_bottom_at": "Γ", "least_direct_gap_eV": 6.11, "least_direct_gap_at": "Γ", "band_gap_with_spin_orbit_eV": 5.98}, "ground_state": {"method": "r²SCAN", "program": "dft", "energy_above_hull_meV_per_atom": 0, "band_gap_eV": 4.88, "magnetic_order": "none"}, "notes_on_the_results": {"notes": ["The gap with spin–orbit coupling is HSE06's, less the 0.01 eV that the coupling takes from the gap in r²SCAN on this structure.", "The remaining notes are on the crystal's structure and ground state.", "The crystal's relaxation began in space group R3 with 10 atoms in the primitive cell, and ended within 0.03 Å of the higher symmetry of space group R-3."], "on_the_method": {"known_error": "In our tests on crystals other than halides to which it gave 4 to 6 eV, HSE06 missed 14 measured band gaps by 0.4 eV on average, nearly always too narrow, and 28 edges of absorption by as much, either way."}}, "run_times": {"this_property": ["HSE06 single point with band energies (10 atoms, 50 k-points, bands at 3 k-points): 21 s on 16 vCPUs (AMD EPYC).", "r²SCAN+SOC single point with band energies (10 atoms, 80 k-points, with a search for the band edges): 75 s on 16 vCPUs (Intel Xeon).", "Together these used 26 vCPU-minutes.", "Of these, the runs added for a study of the band edges with spin–orbit coupling used 20 vCPU-minutes."]}}